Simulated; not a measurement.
{"series": "Wet etching by water, with 4 further water molecules: Si–OSiH₃, with OH or OSiH₃ on the centre", "what_changes": "the number of OSiH₃ groups on the centre", "about": "These values are gathered from the members' own records, and the series may have further members that aren't given here. A pair of members is compared in the methods that have both. The methods disagree on it if two put it in opposite orders, each by more than any stated margin, and it's otherwise too close to tell if one is within that margin. Signs are counted likewise. A percentage is null where the mean size is within the margin. Agreement between methods doesn't show that they're right.", "quantities": [{"quantity": "the free-energy barrier at 25 °C, in kJ/mol, as the largest rise from the separate reactants, their complex or an intermediate", "methods_and_checks": ["Each cluster is a free molecule, whose name gives the bond that breaks after a dash, or as atoms 1 and 2 of its SMILES, and one step's rate isn't a film's etch rate. The functionals' values are def2-TZVPD single points by PySCF 2.15.1, in SMD water unless another continuum is named, on B3LYP-D4's structures, which a learned potential proposed, and with B3LYP-D4's vibrations. Any CCSD(T) is Psi4 1.11's DLPNO, with MP2's correction to the basis limit and ωB97M-V's solvation. The separate reactants are the cluster alone, and the etchant with its waters, each at 1 mol/L but for water, which is pure. Every method's barrier is along the path whose top is the lowest found by ωB97M-V, though it may start from a minimum beside that path, and every method's highest free energy is on that same path, which needn't be the lowest by the other methods. These calculations missed their check against measurements. ωB97M-V's barriers are 13 kJ/mol (17%) off on average for molecules in water, and order 49 of 53 clearly different pairs rightly, but its differences are about as far off as the measured ones are large. Against films' etch rates it's 27 kJ/mol (30%) off for Si, Ge and their compounds, and 44 (54%) too low for metals' oxides. It orders only 24 of 35 clear pairs of films rightly, and wrongly makes nitride faster than silica in dilute HF, and Ge slower than Si in H₂O₂."], "members": [{"member": "Si(OH)₃–OSiH₃", "note": "Associative.", "ωB97M-V": 85.3, "PBE0-D3(BJ)": 80.2, "r²SCAN-D4": 69.5, "LC-ωPBE-D3(BJ)": 83.2, "ωB97M-V in C-PCM": 99.0}, {"member": "Si(OSiH₃)(OH)₂–OSiH₃", "note": "Associative.", "ωB97M-V": 81.1, "PBE0-D3(BJ)": 75.6, "r²SCAN-D4": 67.4, "LC-ωPBE-D3(BJ)": 79.9, "ωB97M-V in C-PCM": 92.1}], "agreement": {"margin": 4.0, "all methods": {"on_each_member's_sign": {"agree": 2, "disagree": 0}, "on_each_pair's_order": {"agree": 0, "disagree": 0, "too_close_to_tell": 1}}, "PBE0-D3(BJ) against ωB97M-V": {"on_each_member's_sign": {"agree": 2, "disagree": 0}, "on_each_pair's_order": {"agree": 1, "disagree": 0}, "mean_difference": -5.3, "mean_absolute_difference_as_percent_of_the_mean_size": 6.4, "mean_absolute_difference_in_changes_between_members_as_percent_of_their_mean_size": 9.5}, "r²SCAN-D4 against ωB97M-V": {"on_each_member's_sign": {"agree": 2, "disagree": 0}, "on_each_pair's_order": {"agree": 0, "disagree": 0, "too_close_to_tell": 1}, "mean_difference": -14.7, "mean_absolute_difference_as_percent_of_the_mean_size": 17.7, "mean_absolute_difference_in_changes_between_members_as_percent_of_their_mean_size": 50.0}, "LC-ωPBE-D3(BJ) against ωB97M-V": {"on_each_member's_sign": {"agree": 2, "disagree": 0}, "on_each_pair's_order": {"agree": 0, "disagree": 0, "too_close_to_tell": 1}, "mean_difference": -1.65, "mean_absolute_difference_as_percent_of_the_mean_size": 2.0, "mean_absolute_difference_in_changes_between_members_as_percent_of_their_mean_size": 21.4}, "ωB97M-V in C-PCM against ωB97M-V": {"on_each_member's_sign": {"agree": 2, "disagree": 0}, "on_each_pair's_order": {"agree": 1, "disagree": 0}, "mean_difference": 12.4, "mean_absolute_difference_as_percent_of_the_mean_size": 14.8, "mean_absolute_difference_in_changes_between_members_as_percent_of_their_mean_size": 64.3}}}, {"quantity": "the path's highest free energy above the separate reactants at 25 °C, in kJ/mol", "methods_and_checks": ["Each cluster is a free molecule, whose name gives the bond that breaks after a dash, or as atoms 1 and 2 of its SMILES, and one step's rate isn't a film's etch rate. The functionals' values are def2-TZVPD single points by PySCF 2.15.1, in SMD water unless another continuum is named, on B3LYP-D4's structures, which a learned potential proposed, and with B3LYP-D4's vibrations. Any CCSD(T) is Psi4 1.11's DLPNO, with MP2's correction to the basis limit and ωB97M-V's solvation. The separate reactants are the cluster alone, and the etchant with its waters, each at 1 mol/L but for water, which is pure. Every method's barrier is along the path whose top is the lowest found by ωB97M-V, though it may start from a minimum beside that path, and every method's highest free energy is on that same path, which needn't be the lowest by the other methods. These calculations missed their check against measurements. ωB97M-V's barriers are 13 kJ/mol (17%) off on average for molecules in water, and order 49 of 53 clearly different pairs rightly, but its differences are about as far off as the measured ones are large. Against films' etch rates it's 27 kJ/mol (30%) off for Si, Ge and their compounds, and 44 (54%) too low for metals' oxides. It orders only 24 of 35 clear pairs of films rightly, and wrongly makes nitride faster than silica in dilute HF, and Ge slower than Si in H₂O₂."], "members": [{"member": "Si(OH)₃–OSiH₃", "ωB97M-V": 85.3, "PBE0-D3(BJ)": 80.2, "r²SCAN-D4": 69.5, "LC-ωPBE-D3(BJ)": 83.2, "ωB97M-V in C-PCM": 99.0}, {"member": "Si(OSiH₃)(OH)₂–OSiH₃", "ωB97M-V": 81.1, "PBE0-D3(BJ)": 75.6, "r²SCAN-D4": 67.4, "LC-ωPBE-D3(BJ)": 79.9, "ωB97M-V in C-PCM": 92.1}], "agreement": {"margin": 4.0, "all methods": {"on_each_member's_sign": {"agree": 2, "disagree": 0}, "on_each_pair's_order": {"agree": 0, "disagree": 0, "too_close_to_tell": 1}}, "PBE0-D3(BJ) against ωB97M-V": {"on_each_member's_sign": {"agree": 2, "disagree": 0}, "on_each_pair's_order": {"agree": 1, "disagree": 0}, "mean_difference": -5.3, "mean_absolute_difference_as_percent_of_the_mean_size": 6.4, "mean_absolute_difference_in_changes_between_members_as_percent_of_their_mean_size": 9.5}, "r²SCAN-D4 against ωB97M-V": {"on_each_member's_sign": {"agree": 2, "disagree": 0}, "on_each_pair's_order": {"agree": 0, "disagree": 0, "too_close_to_tell": 1}, "mean_difference": -14.7, "mean_absolute_difference_as_percent_of_the_mean_size": 17.7, "mean_absolute_difference_in_changes_between_members_as_percent_of_their_mean_size": 50.0}, "LC-ωPBE-D3(BJ) against ωB97M-V": {"on_each_member's_sign": {"agree": 2, "disagree": 0}, "on_each_pair's_order": {"agree": 0, "disagree": 0, "too_close_to_tell": 1}, "mean_difference": -1.65, "mean_absolute_difference_as_percent_of_the_mean_size": 2.0, "mean_absolute_difference_in_changes_between_members_as_percent_of_their_mean_size": 21.4}, "ωB97M-V in C-PCM against ωB97M-V": {"on_each_member's_sign": {"agree": 2, "disagree": 0}, "on_each_pair's_order": {"agree": 1, "disagree": 0}, "mean_difference": 12.4, "mean_absolute_difference_as_percent_of_the_mean_size": 14.8, "mean_absolute_difference_in_changes_between_members_as_percent_of_their_mean_size": 64.3}}}, {"quantity": "the free energy of the whole reaction with the neutral reagent, between separate molecules with no explicit water at 25 °C, in kJ/mol", "methods_and_checks": ["Each cluster is a free molecule, whose name gives the bond that breaks after a dash, or as atoms 1 and 2 of its SMILES, and one step's rate isn't a film's etch rate. The functionals' values are def2-TZVPD single points by PySCF 2.15.1, in SMD water unless another continuum is named, on B3LYP-D4's structures, which a learned potential proposed, and with B3LYP-D4's vibrations. Any CCSD(T) is Psi4 1.11's DLPNO, with MP2's correction to the basis limit and ωB97M-V's solvation. The separate reactants are the cluster alone, and the etchant with its waters, each at 1 mol/L but for water, which is pure.", "Against eight measured equilibria, ωB97M-V's net reactions are 28 kJ/mol (109%) too favourable for the four in which HF replaces a borate's OH, and 6 (47%) off on average for the rest."], "members": [{"member": "Si(OH)₃–OSiH₃", "ωB97M-V": 4.7, "PBE0-D3(BJ)": 5.0, "r²SCAN-D4": 3.9, "LC-ωPBE-D3(BJ)": 6.6, "CCSD(T)": 7.1, "ωB97M-V in C-PCM": 5.4}, {"member": "Si(OSiH₃)(OH)₂–OSiH₃", "ωB97M-V": 6.2, "PBE0-D3(BJ)": 7.0, "r²SCAN-D4": 5.2, "LC-ωPBE-D3(BJ)": 8.9, "CCSD(T)": 8.4, "ωB97M-V in C-PCM": 6.6}], "agreement": {"margin": 4.0, "all methods": {"on_each_member's_sign": {"agree": 1, "disagree": 0, "too_close_to_tell": 1}, "on_each_pair's_order": {"agree": 0, "disagree": 0, "too_close_to_tell": 1}}, "PBE0-D3(BJ) against ωB97M-V": {"on_each_member's_sign": {"agree": 2, "disagree": 0}, "on_each_pair's_order": {"agree": 0, "disagree": 0, "too_close_to_tell": 1}, "mean_difference": 0.55, "mean_absolute_difference_as_percent_of_the_mean_size": 10.1, "mean_absolute_difference_in_changes_between_members_as_percent_of_their_mean_size": null}, "r²SCAN-D4 against ωB97M-V": {"on_each_member's_sign": {"agree": 1, "disagree": 0, "too_close_to_tell": 1}, "on_each_pair's_order": {"agree": 0, "disagree": 0, "too_close_to_tell": 1}, "mean_difference": -0.9, "mean_absolute_difference_as_percent_of_the_mean_size": 16.5, "mean_absolute_difference_in_changes_between_members_as_percent_of_their_mean_size": null}, "LC-ωPBE-D3(BJ) against ωB97M-V": {"on_each_member's_sign": {"agree": 2, "disagree": 0}, "on_each_pair's_order": {"agree": 0, "disagree": 0, "too_close_to_tell": 1}, "mean_difference": 2.3, "mean_absolute_difference_as_percent_of_the_mean_size": 42.2, "mean_absolute_difference_in_changes_between_members_as_percent_of_their_mean_size": null}, "CCSD(T) against ωB97M-V": {"on_each_member's_sign": {"agree": 2, "disagree": 0}, "on_each_pair's_order": {"agree": 0, "disagree": 0, "too_close_to_tell": 1}, "mean_difference": 2.3, "mean_absolute_difference_as_percent_of_the_mean_size": 42.2, "mean_absolute_difference_in_changes_between_members_as_percent_of_their_mean_size": null}, "ωB97M-V in C-PCM against ωB97M-V": {"on_each_member's_sign": {"agree": 2, "disagree": 0}, "on_each_pair's_order": {"agree": 0, "disagree": 0, "too_close_to_tell": 1}, "mean_difference": 0.55, "mean_absolute_difference_as_percent_of_the_mean_size": 10.1, "mean_absolute_difference_in_changes_between_members_as_percent_of_their_mean_size": null}}}]}